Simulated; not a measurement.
{"formula": "La3AgAu3", "space_group": "Imm2", "property": "Bader charges", "method": {"name": "r²SCAN, with Bader's analysis of the density", "program": "our DFT code", "known_error": "In our tests on over 100 crystals, our DFT code's and VASP's mean charges of an element differed by 0.01 e in the median, and by about 0.3 e at most, in perchlorates, where our DFT code's match a calculation with all the electrons."}, "notes": ["Sites are numbered by element in the order of the structure's list, and are given only where an element's atoms differ by 0.05 e or more.", "A Bader charge is not an oxidation state: in a salt it's usually smaller, and in an alloy it also counts how the atoms share the space.", "Our own script averages the atoms' charges, and gives any maximum of the density on a bond between two like atoms of a non-metal or metalloid to those atoms.", "Electrons between the atoms, as in an electride, count as an atom's unless the density has a maximum there.", "The values leave out spin–orbit coupling."], "structure": {"cell": {"a": 4.035, "b": 4.509, "c": 20.686}, "sites": [["La", "2a", 0, 0, 0], ["La", "2a", 0, 0, 0.3654], ["La", "2b", 0, 0.5, 0.175], ["Ag", "2b", 0, 0.5, 0.7475], ["Au", "2a", 0, 0, 0.5258], ["Au", "2a", 0, 0, 0.8342], ["Au", "2b", 0, 0.5, 0.6166]], "relaxed_in": "r²SCAN", "starting_structure": "a calculated one from the Alexandria database"}, "values": {"mean_charges_e": {"La": 1.54, "Ag": -0.65, "Au": -1.32}, "charges_of_unlike_sites_e": {"La1": 1.52, "La2": 1.5, "La3": 1.6, "Au1": -1.37, "Au2": -1.44, "Au3": -1.16}, "mean_basin_volumes_Å3": {"La": 23.7, "Ag": 25.0, "Au": 30.7}}, "ground_state": {"method": "r²SCAN", "program": "our DFT code", "energy_above_hull_meV_per_atom": 36, "magnetic_order": "none"}, "run_times": {"this_property": ["Our DFT code, r²SCAN single point with Bader charges (7 atoms, 480 k-points): 59 s on 4 vCPUs (AMD EPYC)."]}}